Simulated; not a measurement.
{"formula": "BiSc2TaO8", "space_group": "Cmmm", "property": "band gap", "method": {"name": "HSE06, without phonons or spin–orbit coupling, but for the values that name the coupling", "program": "dft", "known_error": "In our tests on 150 semiconductors to which it gave 1 to 4 eV, HSE06 missed the measured gap by 0.3 eV on average, and was up to about 1 eV too narrow in ionic ones."}, "notes": ["The change that spin–orbit coupling makes to the gap is from HSE06 made self-consistent with it.", "In our tests on 16 gaps under 4 eV, HSE06 with the coupling was 0.2 eV narrower than measured on average, and it can be 1 eV narrower in an ionic crystal."], "values": {"band_gap_eV": 1.9, "gap_type": "direct", "valence_top_at": "Γ", "conduction_bottom_at": "Γ", "least_direct_gap_eV": 1.9, "band_gap_with_spin_orbit_eV": 1.95, "least_direct_gap_with_spin_orbit_eV": 1.95}, "structure": {"cell": {"a": 6.67, "b": 6.898, "c": 6.452}, "sites": [["Bi", "2a", 0, 0, 0], ["Sc", "4l", 0, 0.5, 0.2584], ["Ta", "2d", 0, 0, 0.5], ["O", "4g", 0.3051, 0, 0], ["O", "4h", 0.2951, 0, 0.5], ["O", "8n", 0, 0.1911, 0.2641]], "relaxed_in": "r²SCAN", "starting_structure": "a calculated one from the Alexandria database"}, "ground_state": {"method": "r²SCAN", "program": "dft", "energy_above_hull_meV_per_atom": 59, "band_gap_eV": 0.91, "band_gap_with_spin_orbit_eV": 0.95, "magnetic_order": "none"}, "notes_on_the_results": {"notes": ["The coupling changes the ground state's gap by at most a third, and on average narrows its direct gaps by under a third of the least one, so the bands are taken not to be inverted by it."]}, "run_times": {"this_property": ["HSE06 single point with band energies (12 atoms, 108 k-points, bands at 3 k-points): 18 s on 16 vCPUs (AMD EPYC).", "HSE06+SOC single point (12 atoms, 108 k-points): 2.0 min on 16 vCPUs (AMD EPYC).", "Together these used 38 vCPU-minutes."]}}